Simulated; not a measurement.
{"kind": "a ferroelectric domain wall in a random alloy", "material": "Zn₀.₅₈₃Mg₀.₄₁₇O", "phase": "wurtzite (P6₃mc), whose non-polar parent has flat hexagonal layers. That phase is assumed, and needn't be the stable one, nor switch in practice", "condition": "on its own relaxed lattice", "wall": "180° wall on (10-10), the zigzag inversion boundary IDB*", "method": "Plane-wave PAW DFT at 0 K, with no applied field and no zero-point energy, in the DFT code, whose builds are named with the runs below. The main method is r²SCAN+rVV10, on whose forces the structures were relaxed. The periodic cell has 216 sites and two walls, and is 25 Å long. It holds one random arrangement (number 1), with the guests spread evenly over the planes, and its lattice is the single domain's, relaxed in the host's shape. The wall's energy is the mean of four walls, from two cells in which the domains have changed places, so that the alloy's local preference for either domain cancels. One wall was then put at four places, 2.8 Å apart, which climbing elastic bands join, with the wall held flat, so that all the rows of atoms in one plane reverse together. A wall that moves row by row meets lower barriers. The learned potential PET-MAD proposed starts and steps. It relaxed 6 shaken copies of each single domain, 11 of each place of the wall and several starting paths for each band, and DFT tried the lowest. A copy of a single domain in which a row had reversed wasn't counted, though in a rich alloy one can be lower. The values in r²SCAN, PBEsol, LDA and HSE06 are single points on the main method's structures, stretched as each one's lattice of the pure host is, which tend to agree better than separate relaxations would. In a rich alloy the pure host's stretch leaves the other methods under stress. The DFT code's energies are on a shifted 2×2×1 k-mesh, at a cutoff of 540 eV (510 in HSE06). Its search for lower electronic states was on for each of those points, which were closed shells, without spin.", "numerical_checks": "One arrangement in a small cell is only a sample. Along one series of AlScN the wall's energy strayed from a smooth trend by up to about 20%. Barriers hold only for the cell that is named, since in AlN eight lone defects' effects on one changed by 100% of their mean size, on average, in a cell of twice the area.", "series": ["The 180° wall on (10-10), the zigzag inversion boundary IDB*, in ZnO alloyed with Mg, in arrangement 1, changing the share of its Zn that is replaced", "The 180° wall on (10-10), the zigzag inversion boundary IDB*, in ZnO with about 42% of its Zn replaced, in arrangement 1, changing the guests"], "lab_check": "No measured barrier or binding energy was found, nor any directly measured wall energy, so those are unchecked. The main method met five of six marks on walls' structure and gap, which were set beforehand. At GaN's (10-10) wall one domain's Ga layers lie 7.5 pm along c from the other's N layers, against a measured 8 ± 1 (7% less), and the wall expands by 4.7 pm, against 0 ± 4, which is the miss (1.7% of the planes' spacing; Labat et al., doi:10.1021/acsnano.5b03857). That plane is lower than (11-20), as is seen. The gap there is unchanged within 0.4%, where luminescence suggests a fall of 0.55% (arXiv:1607.04036). That met its mark only barely, so small changes of a gap shouldn't be trusted. In GaN with 31% Sc, the steps between facing columns are 2% larger for the metals, and 15% smaller for N, than those imaged in a film that its authors modelled at that share (arXiv:2312.08645).", "wall_energy_mJ_per_m2": {"r²SCAN+rVV10": 163, "r²SCAN": 150, "PBEsol": 147, "LDA": 168, "HSE06": 133}, "mean_barrier_of_the_three_steps_in_both_directions_mJ_per_m2": {"r²SCAN+rVV10": 210, "r²SCAN": 207, "PBEsol": 198, "LDA": 221, "HSE06": 205}, "agreement": "The methods agree on the sign of the wall's energy, and span 21% of the largest value. The methods agree on the sign of the mean barrier to one step of the wall, and span 10% of the largest value.", "frame": "The wall lies in the xy plane, with the domain A above it and B below, and a step moves it upwards, so that B grows. From the non-polar parent, A's cations are shifted against its anions towards +x, and B's towards −x, and at a 90° wall both towards +z as well. A row is a line of atoms along x.", "steps": [{"band": 1, "cations_in_the_rows_that_reverse": {"Mg": 5, "Zn": 7}, "barrier_upwards_and_downwards_eV": {"r²SCAN+rVV10": [1.316, 1.31], "r²SCAN": [1.298, 1.292], "PBEsol": [1.246, 1.247], "LDA": [1.348, 1.356], "HSE06": [1.28, 1.276]}}, {"band": 2, "cations_in_the_rows_that_reverse": {"Zn": 7, "Mg": 5}, "barrier_upwards_and_downwards_eV": {"r²SCAN+rVV10": [1.237, 1.284], "r²SCAN": [1.223, 1.27], "PBEsol": [1.165, 1.218], "LDA": [1.269, 1.326], "HSE06": [1.217, 1.269]}}, {"band": 3, "cations_in_the_rows_that_reverse": {"Zn": 7, "Mg": 5}, "barrier_upwards_and_downwards_eV": {"r²SCAN+rVV10": [1.379, 1.357], "r²SCAN": [1.369, 1.346], "PBEsol": [1.307, 1.287], "LDA": [1.417, 1.401], "HSE06": [1.383, 1.361]}}], "in_r²SCAN+rVV10": {"lattice_Å": {"a": 3.243, "c": 5.146}, "shift_between_the_domains_as_a_share_of_the_pure_host's": 0.954, "wall's_area_in_the_cell_Å2": 100.1, "pure_host's_wall_energy_mJ_per_m2": 185, "bonds_and_charges": {"about": "An ion's neighbours are the counter-ions within 1.27 times the mean of its three shortest bonds.", "in_a_single_domain": {"Zn": {"ions_by_number_of_neighbours": {"4": 63}, "shortest_mean_longest_bond_Å": [1.955, 1.973, 1.991], "least_and_most_Bader_charge": [1.26, 1.28]}, "O": {"least_and_most_Bader_charge": [-1.72, -1.29]}, "Mg": {"ions_by_number_of_neighbours": {"4": 45}, "shortest_mean_longest_bond_Å": [1.95, 1.962, 1.977], "least_and_most_Bader_charge": [1.73, 1.74]}}, "within_2.9_Å_of_the_walls": {"Zn": {"ions_by_number_of_neighbours": {"4": 28}, "shortest_mean_longest_bond_Å": [1.939, 1.972, 2.047], "least_and_most_Bader_charge": [1.27, 1.28]}, "O": {"least_and_most_Bader_charge": [-1.71, -1.29]}, "Mg": {"ions_by_number_of_neighbours": {"4": 20}, "shortest_mean_longest_bond_Å": [1.936, 1.958, 2.005], "least_and_most_Bader_charge": [1.73, 1.74]}}}}, "gap_on_the_k-mesh,_which_misses_Γ,_in_a_single_domain_and_with_the_walls_eV": {"r²SCAN+rVV10": [2.86, 2.85], "HSE06": [4.07, 4.04]}, "structure_in_r²SCAN+rVV10": {"about": "The atoms within 2.9 Å of the plane where the domains were joined, in Å.", "cell": [[10.292, 0.0, 0.0], [0.0, 9.728, 0.0], [-0.009, 1.626, 25.39]], "atoms": ["Mg -0.259 6.466 -1.897", "O 2.893 6.492 -1.913", "Zn -0.272 0.005 -1.888", "O 2.930 0.000 -1.903", "Zn -0.247 3.258 -1.877", "O 2.910 3.240 -1.884", "Zn 4.879 6.513 -1.873", "O 8.074 6.481 -1.892", "Mg 4.898 -0.015 -1.906", "O 8.035 -0.009 -1.903", "Zn 4.889 3.239 -1.883", "O 8.060 3.250 -1.900", "Zn 2.323 8.112 -1.000", "O 0.279 8.095 -0.962", "Mg 2.323 1.613 -0.993", "O 0.323 1.621 -0.985", "Mg 2.372 4.873 -0.967", "O 0.370 4.875 -0.977", "Mg 7.499 8.099 -0.960", "O 5.500 8.119 -0.973", "Zn 7.493 1.624 -0.990", "O 5.453 1.607 -0.963", "Zn 7.460 4.865 -0.990", "O 5.421 4.871 -0.955", "Zn 0.392 8.088 1.005", "O 2.429 8.106 0.970", "Mg 0.341 1.615 0.974", "O 2.342 1.619 0.968", "Zn 0.394 4.871 0.993", "O 2.425 4.853 0.985", "Mg 5.509 8.108 0.985", "O 7.512 8.083 0.998", "Zn 5.544 1.613 1.002", "O 7.591 1.609 0.979", "Zn 5.502 4.839 1.015", "O 7.532 4.861 0.976", "Mg 2.960 9.752 1.879", "O -0.180 9.715 1.913", "Mg 2.958 3.217 1.884", "O -0.180 3.246 1.906", "Zn 2.979 6.471 1.904", "O -0.219 6.477 1.914", "Zn 8.125 9.690 1.912", "O 4.928 9.726 1.908", "Zn 8.131 3.253 1.897", "O 4.928 3.218 1.924", "Mg 8.106 6.471 1.910", "O 4.969 6.483 1.921"]}, "run_times": ["r²SCAN+rVV10 relaxation of the unit cell, with starts or steps proposed by the learned potential PET-MAD, and its Berry phases (4 atoms): 22 s on 8 vCPUs (AMD EPYC).", "r²SCAN+rVV10 relaxations and elastic bands of a clean wall in the DFT code, with starts or steps proposed by the learned potential PET-MAD (36 atoms): 310 s on 8 vCPUs (AMD EPYC).", "r²SCAN+rVV10 single points, with a search for lower electronic states (36 atoms): 49 s on 8 vCPUs (AMD EPYC).", "r²SCAN+rVV10 relaxations of the alloy's two single domains, in the DFT code, with starts or steps proposed by the learned potential PET-MAD (216 atoms): 210 s on 16 vCPUs (AMD EPYC).", "r²SCAN+rVV10 relaxations of the alloy with the wall at one place, in the DFT code, with starts or steps proposed by the learned potential PET-MAD, 5 runs (216 atoms): 173 to 187 s each on 16 vCPUs (AMD EPYC).", "r²SCAN+rVV10 elastic bands of one step of the wall, in the DFT code, with starts or steps proposed by the learned potential PET-MAD, 3 runs (216 atoms): 1,128 to 2,530 s each on 16 vCPUs (AMD EPYC).", "r²SCAN+rVV10 single points, with a search for lower electronic states (216 atoms): 481 s on 16 vCPUs (AMD EPYC).", "r²SCAN relaxation of the unit cell, with starts or steps proposed by the learned potential PET-MAD, and its Berry phases (4 atoms): 23 s on 8 vCPUs (AMD EPYC).", "r²SCAN single points, with a search for lower electronic states (216 atoms): 462 s on 16 vCPUs (AMD EPYC).", "PBEsol relaxation of the unit cell, with starts or steps proposed by the learned potential PET-MAD, and its Berry phases (4 atoms): 19 s on 8 vCPUs (AMD EPYC).", "PBEsol single points, with a search for lower electronic states (216 atoms): 316 s on 16 vCPUs (AMD EPYC).", "LDA relaxation of the unit cell, with starts or steps proposed by the learned potential PET-MAD, and its Berry phases (4 atoms): 22 s on 8 vCPUs (AMD EPYC).", "LDA single points, with a search for lower electronic states (216 atoms): 307 s on 16 vCPUs (AMD EPYC).", "HSE06 relaxation of the unit cell, with starts or steps proposed by the learned potential PET-MAD (4 atoms): 25 s on 8 vCPUs (AMD EPYC).", "HSE06 single points, with a search for lower electronic states (216 atoms): 236 s on one H200."]}